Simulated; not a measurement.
{"formula": "Cs2UF6", "space_group": "Immm", "property": "relaxed structure and formation energy", "method": {"name": "r²SCAN+U (U = 1 eV on uranium)", "program": "dft", "known_error": "On oxides and halides of Ce and uranium in our tests, it missed measured formation enthalpies by 0.04 eV per atom on average."}, "notes": ["A learned potential took the relaxation's first steps, and DFT finished it. No distortion of lower symmetry was looked for, except any that an order of spins or orbitals brings, so the crystal may be unstable against one.", "The values with spin–orbit coupling rest on a further run, with no atom moved and the spins started along c. All the others leave it out.", "The hull is built from a list of measured and predicted phases of these elements, in the same method. Most of those were relaxed by a learned potential and then loosely by DFT, which in a few left the potential's cell as it was.", "The energies of the metals with a U, and of O₂, F₂ and Cl₂, each have a shift that is fitted to measured formation enthalpies.", "In our tests on fluorides of Cr and Co, the method favoured the metal's higher valence by about 0.2 eV per metal atom, which bears on the energy above the hull.", "A label such as F1 counts that element's sites, in the structure's order.", "The formation energy is relative to bcc Cs, uranium's fitted energy and F₂'s fitted energy.", "The moments on uranium are the spins alone, without the orbital moment, which opposes the spin and is usually as large or larger. The real moments on uranium, and their order, may be quite different, or they may vanish.", "Uranium has no stable isotope, so this crystal is radioactive.", "The formation energy isn't corrected for spin–orbit coupling.", "In our tests on UO₂, CeO₂ and CeF₃, the gap in r²SCAN+U was about 1 to 3 eV too narrow (against the measured gaps in Chen and Kaltsoyannis, J. Phys. Chem. C 126, 11426, 2022; Lukens et al., Chemical Science, 2023; and Itoh et al., Journal of Luminescence, 2009).", "With spin–orbit coupling a gap in r²SCAN+U is usually too narrow, so it needn't be nearer the real one than the gap without.", "r²SCAN+U can choose the wrong magnetic order, or give one to a crystal that really has none."], "caution": "Some of these results are doubtful; see the notes after them.", "values": {"formation_energy_eV_per_atom": -3.636, "energy_above_hull_meV_per_atom": 8, "band_gap_eV": 1.98, "gap_is_direct": true, "least_direct_gap_eV": 1.98, "density_g_per_cm3": 5.37, "volume_Å3_per_atom": 21.22, "magnetic_order": "ferromagnetic", "kind_of_order_is_decided_in_this_method": false, "net_moment_μB_per_formula_unit": 2.0, "band_gap_with_spin_orbit_eV": 1.76, "dimensions_of_bonding": 3, "is_polar": false, "nearest_neighbours_Å": {"U–F": 2.21, "Cs–F": 2.97}, "neighbours": {"Cs": "8 F (4 at 2.97, 2 at 3.06 and 2 at 3.11 Å)", "U": "8 F (4 at 2.21 and 4 at 2.43 Å) [UF₈ cube]", "F1": "2 U at 2.43 Å (119° apart) and 2 Cs at 3.11 Å", "F2": "1 U at 2.21 Å and 3 Cs (2 at 2.97 and 1 at 3.06 Å)"}, "lowest_mixture_of_other_formulas": [{"formula": "Cs3UF7", "space_group": "Cm", "share_of_atoms": 0.611, "formation_energy_eV_per_atom": -3.489, "structure_is_from": "Alexandria"}, {"formula": "CsUF5", "space_group": "Cmce", "share_of_atoms": 0.389, "formation_energy_eV_per_atom": -3.798, "structure_is_by_analogy": true}], "energy_above_that_mixture_meV_per_atom": -27}, "structure": {"cell": {"a": 4.186, "b": 6.902, "c": 13.223}, "sites": [["Cs", "4i", 0, 0, 0.3357], ["U", "2a", 0, 0, 0], ["F", "4h", 0, 0.3221, 0.5], ["F", "8l", 0, 0.2019, 0.1299]], "relaxed_in": "r²SCAN+U (U = 1 eV on uranium)", "before_relaxation": {"source": "a guess, made by putting other elements into another crystal's structure, and relaxing or resizing it with learned potentials", "space_group": "Immm", "cell": {"a": 4.181, "b": 6.811, "c": 13.326}, "sites": [["Cs", "4i", 0, 0, 0.3345], ["U", "2a", 0, 0, 0], ["F", "4h", 0, 0.3185, 0.5], ["F", "8l", 0, 0.2007, 0.1298]]}}, "notes_on_the_results": {"notes": ["The lowest orders that were compared lie within 1 meV per magnetic atom of each other, so in this method the crystal would order only below about 10 K, if at all, unless other pairs of spins couple more strongly.", "Through its 8 F, U shares edges with 2 U. That count leaves out Cs.", "The crystal lies 8 meV per atom above another structure of this formula, one built by analogy with a form of Rb₂UF₆, in space group Cmcm. That structure has a formation energy of −3.644 eV per atom and 19.8 Å³ per atom, and is listed with 18 atoms in its primitive cell. On its own mesh of k-points, that structure's gap is 1.9 eV in r²SCAN+U (a full calculation may find another magnetic order, and a gap that differs by about 1 eV).", "The relaxed crystal is itself among the listed phases, one built by analogy with a form of K₂UF₆.", "The magnetic order is undecided, since the lowest states are too close to rank with confidence.", "Occupations of the f shells' natural orbitals, out of 1 for each spin, with U = 1 eV on uranium: U, majority 0.99 × 2, 0.12, 0.09, 0.05, 0.04 × 2 and minority 0.10, 0.07, 0.04 × 3, 0.03, 0.02. These 5f orbitals are found without spin–orbit coupling, which would mix them, so the real states are combinations of them.", "The electrons with a U may settle in several states, and this is the lowest that a search found in this cell.", "The band gap is direct, at the zone-boundary point k = (0, 0, 1). Both edges of the gap belong to the majority spin. The valence bands are as high at the zone-boundary point k = (0, 0.5, 0.5), to within 0.01 eV. Here k is in the reciprocal axes of the conventional cell."]}, "run_times": {"relaxation_and_ground_state": ["The learned potential PET-OMat, first guess at the structure, which DFT may not use (9 atoms): 9 s on 4 vCPUs (AMD EPYC).", "r²SCAN+U single point, 13 runs: from 9 s (9 atoms, 48 k-points, light settings) to 55 s (9 atoms, 192 k-points, spin-polarised) on 4 vCPUs (Intel Xeon), summing to 5.7 min.", "r²SCAN+U single point, 2 runs (18 atoms, spin-polarised): 16 s (40 k-points, light settings) and 34 s (96 k-points) on 16 vCPUs (Intel Xeon).", "r²SCAN+U search for the lowest filling of the orbitals, 2 runs (9 atoms, 16 k-points, spin-polarised, light settings): 9 to 27 s each on 4 vCPUs (Intel Xeon).", "r²SCAN+U relaxation (9 atoms, 48 k-points, spin-polarised, 6 steps): 1.7 min on 4 vCPUs (Intel Xeon).", "r²SCAN+U single point with band energies (9 atoms, 192 k-points, bands at 78 k-points, spin-polarised): 21 s on 16 vCPUs (AMD EPYC).", "r²SCAN+U single point with band energies, 2 runs (9 atoms, bands at 12 k-points, spin-polarised): 23 s (45 k-points) and 45 s (192 k-points) on 4 vCPUs (Intel Xeon).", "r²SCAN+U+SOC single point with band energies, 2 runs (9 atoms, 45 k-points): 47 s (bands at 12 k-points) and 1.8 min (with a search for the band edges over many further k-points) on 16 vCPUs (Intel Xeon).", "Together these used 98 vCPU-minutes."]}}